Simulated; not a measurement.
{"formula": "KBH4", "space_group": "P4_2/nmc", "property": "refractive index and optical absorption", "method": {"name": "r²SCAN by independent particles, moved to HSE06's gap, without excitons, local fields, phonons or spin–orbit coupling", "program": "dft", "known_error": "In our tests on 54 crystals with direct gaps over 1.2 eV, it missed the refractive index measured below the gap by 3% on average, while Abbe numbers were about a quarter too high, and absorption near the edge was often only half the measured."}, "notes": ["The onsets share the error of HSE06's gap. In our tests on 19 crystals other than halides to which it gave over 6 eV, HSE06 missed the measured gap, mostly an edge of absorption, by 0.65 eV on average, and was usually too narrow.", "Coordinates of k are in the reciprocal axes of the conventional cell.", "The remaining notes are on the crystal's structure and ground state.", "The gap in r²SCAN is typically 20 to 30% too narrow, by our tests."], "values": {"refractive_index_at_long_wavelengths": 1.51, "electronic_permittivity": 2.29, "refractive_index_at_589_nm": 1.53, "birefringence_at_long_wavelengths": 0.003, "birefringence_at_589_nm": 0.003, "abbe_number": 50, "onset_of_direct_absorption_at_1_per_μm_eV": 7.71, "onset_above_band_gap_eV": 0.3, "onset_of_direct_absorption_at_10_per_μm_eV": 7.83, "direct_absorption_at_589_nm_per_μm": 0, "efficiency_of_an_ideal_solar_cell_0.5_μm_thick_by_direct_absorption_percent": 0.0}, "measured": ["Measured on KBH4 (Fm-3m): refractive index 1.49 (at 589 nm).", "Measured on KBH4 (Fm-3m): refractive index 1.494.", "Measured on KBH4 (cubic, Fm-3m): refractive index 1.494 (at 589 nm, 298 K)."], "structure": {"origin_choice": 2, "cell": {"a": 4.676, "c": 6.555}, "sites": [["K", "2a", 0.75, 0.25, 0.75], ["B", "2b", 0.75, 0.25, 0.25], ["H", "8g", 0.25, 0.5362, 0.6423]], "relaxed_in": "r²SCAN", "starting_structure": "a measured one, of the deuterated compound, from the Crystallography Open Database"}, "ground_state": {"method": "r²SCAN", "program": "dft", "energy_above_hull_meV_per_atom": 0, "magnetic_order": "none"}, "notes_on_the_results": {"notes": ["Every transition is moved up by 0.85 eV, which makes the least direct gap 7.41 eV, as in HSE06. That is also its band gap, to within 0.02 eV.", "The transition across r²SCAN's least direct gap, at a point near k = (0, 0, 0.17), is weak: its Kane energy 2|p|²/m is 0.09 eV, as a mean over polarisations (0.13 across c and 0.00 along c). That is summed over the 2 transitions within about 0.03 eV of the lowest. The first transition at that point whose mean Kane energy is 1 eV or more lies 0.42 eV higher.", "The polarisations' onsets lie close together: their spread, from where one reaches 1 per μm to where all do, is 0.02 eV.", "Up to 14 eV, the mean ε₂, smoothed, has peaks of 4.2 at 9.0 eV and 3.5 at 11.7 eV."]}, "run_times": {"this_property": ["HSE06 single point with band energies (12 atoms, 32 k-points, bands at 2 k-points): 9 s on 16 vCPUs (AMD EPYC).", "r²SCAN single point with independent-particle optics, 2 runs (12 atoms, 108 k-points): 6 s (1 k-point for the optics, 26 empty bands) and 27 s (38 empty bands) on 4 vCPUs (AMD EPYC).", "Together these used 4.6 vCPU-minutes."]}}